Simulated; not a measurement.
{"conductor": "Mo2N (fcc metal with ordered N in half of its octahedral holes)", "space_group": "I4_1/amd (141)", "shape": "a free-standing (101) film with both faces ending in Mo that, as cut, lies 0.94 Å above the next layer, of Mo and N", "atoms_in_the_bare_cut's_repeat": "Mo12N6", "nominal_thickness_nm_at_r²SCAN's_lattice": 1.12, "series": ["The (101) films of Mo2N (fcc metal with ordered N in half of its octahedral holes) with both faces ending in Mo that, as cut, lies 0.94 Å above the next layer, of Mo and N", "Conductors' bare films of about 1.15 nm in thickness"], "about": "The ballistic conductance counts the channels that are open along the current, with the atoms at rest. It's the most that this perfect periodic structure could pass, with ideal contacts, and isn't a resistivity: a real line conducts far less once it's longer than a mean free path, and roughness can scatter its surface's states most.", "method": "Plane-wave PAW DFT in VASP, in r²SCAN, PBEsol, RPBE and PBEsol+SOC, at 450 eV, with the datasets N and Mo_pv, about 15 Å of vacuum and no dipole correction. The structure is r²SCAN's, and in PBEsol and RPBE it's scaled evenly to that method's own bulk volume, without being relaxed again. PBEsol+SOC adds spin–orbit coupling to PBEsol's converged potential, without further self-consistency. The self-consistent run, which gives the work function, has a Gaussian smearing of 0.06 eV, and k-points that span 60 Å or more. In its fixed potential we took the bands and their slopes at 110 k-points in r²SCAN. Our own script then continued each level linearly across its cell of that mesh, found the chemical potential at 300 K, and averaged the number of open channels over the electrons' energies. The bulk's values are calculated likewise, along the same direction. The nominal thickness is that of a layer that holds the conductor's atoms at the bulk's mean volume for an atom. The excess energy is at 0 K, over as much of the bulk crystal as its atoms make. 1 fΩ m² is 10⁻¹⁵ Ω m², and one quantum is 77.5 µS.", "structure_found_by": "It's a flat cut through the crystal. It keeps r²SCAN's bulk lattice along its plane, in the shortest repeat. PBEsol relaxed all its atoms, both as cut and from a shaken start with no symmetry. The shaken one ended no lower, to within 7 meV, so r²SCAN then relaxed the other. Longer repeats and other packings weren't searched, so it needn't be the lowest form, and a real film might reconstruct or break up. r²SCAN's relaxation has 0.1 eV of smearing, and k-points that span 40 Å or more. With those it also tried a start with parallel moments and one with mixed signs. No moment of 0.1 μB stayed that lowers the cell by 3 meV, so the final runs start with no spin.", "tests": "Our sums gave free electrons' exact conductance within 1% in one, two and three dimensions, but they can miscount at a node or a small gap, usually upwards, unless the mesh there is very fine. Several metals' bulk conductances are within about 1% of those that a second code, our DFT code, gave by another method, and CoSi's and CuAl2's within 3%. A finer mesh moved most tested bulks' by at most about 1%. In seven films, of Cu, Ru, Mo, NiAl, MoP, CoSi and NbAs, a cutoff of 600 eV, 5 Å more vacuum, denser k-points or a finer mesh for the bands moved r²SCAN's conductance by at most 1.1%, its excess energy by 0.4% and its work function by 0.03 eV (0.7%). ", "lab_check": "The conductance hasn't been checked against measurements. The work functions missed our check, on 24 clean faces of ten elements, in films of 1.5 nm or more, against Derry, Kern and Worth's recommended values (as arXiv:1902.07811 quotes them). On average r²SCAN's were 0.28 eV (5.9%) off, PBEsol's 0.20 eV (4.2%) and RPBE's 0.41 eV (8.7%), mostly too low, where our mark was 5%. Their changes between faces were 38 to 43% off, against a mark of 35%, though about 89% had the right sign.", "results": {"r²SCAN": {"ballistic_conductance_along": {"[010]": {"in_quanta_of_2e2_over_h_per_nm_of_width": 6.27, "per_area_of_the_cross_section_per_fOhm_m2": 0.432, "the_bulk's_per_fOhm_m2": 0.922, "over_the_bulk's": 0.468, "quanta_with_the_chemical_potential_shifted_by_eV": {"-0.2": 6.0, "-0.1": 5.84, "+0.1": 6.57, "+0.2": 6.35}, "conductivity_over_the_bulk's_if_all_states_had_one_lifetime": 0.276}, "[1-1-1]": {"in_quanta_of_2e2_over_h_per_nm_of_width": 5.43, "per_area_of_the_cross_section_per_fOhm_m2": 0.374, "the_bulk's_per_fOhm_m2": 0.89, "over_the_bulk's": 0.42, "quanta_with_the_chemical_potential_shifted_by_eV": {"-0.2": 5.01, "-0.1": 4.93, "+0.1": 5.94, "+0.2": 6.96}, "conductivity_over_the_bulk's_if_all_states_had_one_lifetime": 0.186}}, "density_of_states_at_the_chemical_potential_per_eV_and_atom_of_the_conductor": 0.668, "the_bulk's_density_of_states": 0.662, "work_function_eV": 3.93, "excess_energy_eV_per_atom": 0.38, "excess_energy_per_nominal_surface_J_m2": 2.86}, "PBEsol": {"lengths_scaled_by": 0.9936, "ballistic_conductance_along": {"[010]": {"in_quanta_of_2e2_over_h_per_nm_of_width": 6.19, "per_area_of_the_cross_section_per_fOhm_m2": 0.429, "the_bulk's_per_fOhm_m2": 0.954, "over_the_bulk's": 0.45, "quanta_with_the_chemical_potential_shifted_by_eV": {"-0.2": 6.49, "-0.1": 6.03, "+0.1": 6.43, "+0.2": 6.37}, "conductivity_over_the_bulk's_if_all_states_had_one_lifetime": 0.267}, "[1-1-1]": {"in_quanta_of_2e2_over_h_per_nm_of_width": 6.04, "per_area_of_the_cross_section_per_fOhm_m2": 0.419, "the_bulk's_per_fOhm_m2": 0.923, "over_the_bulk's": 0.454, "quanta_with_the_chemical_potential_shifted_by_eV": {"-0.2": 5.32, "-0.1": 5.0, "+0.1": 6.41, "+0.2": 7.56}, "conductivity_over_the_bulk's_if_all_states_had_one_lifetime": 0.213}}, "density_of_states_at_the_chemical_potential_per_eV_and_atom_of_the_conductor": 0.695, "the_bulk's_density_of_states": 0.718, "work_function_eV": 3.98, "excess_energy_eV_per_atom": 0.4, "excess_energy_per_nominal_surface_J_m2": 3.05}, "RPBE": {"lengths_scaled_by": 1.0072, "ballistic_conductance_along": {"[010]": {"in_quanta_of_2e2_over_h_per_nm_of_width": 6.14, "per_area_of_the_cross_section_per_fOhm_m2": 0.42, "the_bulk's_per_fOhm_m2": 0.923, "over_the_bulk's": 0.455, "quanta_with_the_chemical_potential_shifted_by_eV": {"-0.2": 6.11, "-0.1": 5.95, "+0.1": 6.44, "+0.2": 6.48}, "conductivity_over_the_bulk's_if_all_states_had_one_lifetime": 0.273}, "[1-1-1]": {"in_quanta_of_2e2_over_h_per_nm_of_width": 5.56, "per_area_of_the_cross_section_per_fOhm_m2": 0.38, "the_bulk's_per_fOhm_m2": 0.894, "over_the_bulk's": 0.425, "quanta_with_the_chemical_potential_shifted_by_eV": {"-0.2": 5.49, "-0.1": 4.95, "+0.1": 6.11, "+0.2": 7.47}, "conductivity_over_the_bulk's_if_all_states_had_one_lifetime": 0.193}}, "density_of_states_at_the_chemical_potential_per_eV_and_atom_of_the_conductor": 0.721, "the_bulk's_density_of_states": 0.756, "work_function_eV": 3.73, "excess_energy_eV_per_atom": 0.328, "excess_energy_per_nominal_surface_J_m2": 2.44}, "PBEsol+SOC": {"lengths_scaled_by": 0.9936, "ballistic_conductance_along": {"[010]": {"in_quanta_of_2e2_over_h_per_nm_of_width": 5.98, "per_area_of_the_cross_section_per_fOhm_m2": 0.415, "the_bulk's_per_fOhm_m2": 0.941, "over_the_bulk's": 0.441, "quanta_with_the_chemical_potential_shifted_by_eV": {"-0.2": 6.18, "-0.1": 5.87, "+0.1": 5.94, "+0.2": 5.84}, "conductivity_over_the_bulk's_if_all_states_had_one_lifetime": 0.262}, "[1-1-1]": {"in_quanta_of_2e2_over_h_per_nm_of_width": 5.89, "per_area_of_the_cross_section_per_fOhm_m2": 0.408, "the_bulk's_per_fOhm_m2": 0.908, "over_the_bulk's": 0.449, "quanta_with_the_chemical_potential_shifted_by_eV": {"-0.2": 5.16, "-0.1": 4.89, "+0.1": 6.12, "+0.2": 7.19}, "conductivity_over_the_bulk's_if_all_states_had_one_lifetime": 0.21}}, "density_of_states_at_the_chemical_potential_per_eV_and_atom_of_the_conductor": 0.694, "the_bulk's_density_of_states": 0.723}}, "agreement_on_the_conductance_per_area": {"[010]": {"range_across_methods_as_percent_of_their_mean": 4, "it_is": "below the bulk's in every method"}, "[1-1-1]": {"range_across_methods_as_percent_of_their_mean": 11, "it_is": "below the bulk's in every method"}}, "inside_the_film": {"about": "In r²SCAN. The shares of the conductance along [010] weigh each state by its projections on the atoms' spheres, which favour d orbitals.", "layers": 18, "spacings_of_the_top_layers_in_the_bulk_and_here_A": [[0.937, 0.736], [0.052, -0.144], [0.937, 1.031]], "percent_of_the_conductance_by_layer_from_the_top": [["Mo", 11.6], ["Mo", 6.0], ["N", 1.6], ["N", 0.8], ["Mo", 6.2], ["Mo", 7.0], ["Mo", 9.2], ["Mo", 6.6], ["N", 1.0], ["N", 1.0], ["Mo", 6.6], ["Mo", 9.2], ["Mo", 7.0], ["Mo", 6.2], ["N", 0.8], ["N", 1.6], ["Mo", 6.0], ["Mo", 11.6]]}, "structure_in_r²SCAN": {"repeat_A": [[4.2553, 0.0, 0.0], [2.1277, 4.4976, 0.0]], "currents'_directions": {"[010]": [1.0, 0.0, 0.0], "[1-1-1]": [0.428, 0.904, 0.0]}, "atoms_A": [["Mo", 4.255, 2.316, 7.772], ["Mo", 4.255, -0.691, 8.509], ["N", 2.128, -0.295, 8.364], ["N", 4.255, 1.216, 9.395], ["Mo", 2.128, 1.39, 9.484], ["Mo", 4.255, 3.074, 10.36], ["Mo", 4.255, 0.162, 11.256], ["Mo", 2.128, 1.876, 12.164], ["N", 4.255, 2.024, 12.24], ["N", 4.255, -0.75, 13.16], ["Mo", 2.128, -0.602, 13.236], ["Mo", 4.255, 1.112, 14.144], ["Mo", 2.128, 2.698, 15.04], ["Mo", 2.128, -0.116, 15.916], ["N", 4.255, 0.058, 16.005], ["N", 2.128, 1.569, 17.036], ["Mo", 4.255, 1.965, 16.891], ["Mo", 0.0, -1.042, 17.628]]}, "run_times": ["r²SCAN relaxation of a bulk crystal, in VASP, 2 runs (6 atoms): 100 to 253 s each on 16 vCPUs (AMD EPYC).", "r²SCAN bands of a bulk crystal, in VASP (6 atoms): 854 s on 32 vCPUs (AMD EPYC).", "PBEsol relaxation of a bulk crystal, in VASP, 2 runs (6 atoms): 68 to 248 s each on 16 vCPUs (AMD EPYC).", "PBEsol bands of a bulk crystal, in VASP (6 atoms): 453 s on 32 vCPUs (AMD EPYC).", "RPBE relaxation of a bulk crystal, in VASP, 2 runs (6 atoms): 70 to 256 s each on 16 vCPUs (AMD EPYC).", "RPBE bands of a bulk crystal, in VASP (6 atoms): 467 s on 32 vCPUs (AMD EPYC).", "PBEsol bands with spin–orbit coupling of a bulk crystal, in VASP (6 atoms): 1,297 s on 32 vCPUs (AMD EPYC).", "PBEsol relaxation of a film, in VASP, 2 runs (18 atoms): 1,337 to 2,191 s each on 16 vCPUs (AMD EPYC, Intel Xeon).", "r²SCAN relaxation of a film, in VASP (18 atoms): 2,958 s on 16 vCPUs (AMD EPYC).", "r²SCAN single point of a film, in VASP, 2 runs (18 atoms): 2,055 to 3,286 s each on 16 vCPUs (AMD EPYC).", "r²SCAN bands of a film, in VASP (18 atoms): 1,579 s on 16 vCPUs (AMD EPYC).", "r²SCAN single point of a bulk crystal, in VASP (6 atoms): 1,209 s on 16 vCPUs (AMD EPYC).", "PBEsol bands of a film, in VASP (18 atoms): 1,475 s on 16 vCPUs (Intel Xeon).", "PBEsol single point of a bulk crystal, in VASP (6 atoms): 386 s on 16 vCPUs (AMD EPYC).", "RPBE bands of a film, in VASP (18 atoms): 1,173 s on 16 vCPUs (Intel Xeon).", "RPBE single point of a bulk crystal, in VASP (6 atoms): 335 s on 16 vCPUs (AMD EPYC).", "PBEsol bands with spin–orbit coupling of a film, in VASP (18 atoms): 5,245 s on 16 vCPUs (AMD EPYC)."]}